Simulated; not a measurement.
{"formula": "Ge3N4", "space_group": "P6_3/m", "property": "surface energy and band edges", "of": {"face": "(0 0 0 1)", "termination": "Ge3N4, with Ge3N4 at 1.54 Å beneath it as cut"}, "method": {"name": "r²SCAN on a slab, with HSE06 for the band edges that are marked so", "program": "dft", "known_error": "In our tests on ten faces, ionisation energies were on average 0.4 eV off in HSE06 and 0.8 in r²SCAN, and up to 1.1 and 1.7 too low (MgO), and seven faces' affinities 0.3 and 0.4 eV off on average, and up to 0.9 and 1.2; the surface energy is untested."}, "notes": ["The band edges are the crystal's own, and leave out the face's states in the gap.", "The cut breaks 10.7 Ge–N (1.84 Å) bonds per nm², for the two new faces together.", "The slab is bare and stoichiometric. A learned potential (PET-OMat) chose its cut and starting positions, from which r²SCAN relaxed it, with its middle held. A reconstruction may have been missed.", "The remaining notes are on the crystal's structure and ground state.", "The gap in r²SCAN is typically 20 to 30% too narrow, by our tests."], "values": {"surface_energy_J_per_m2": 2.27, "ionisation_energy_eV": 6.27, "electron_affinity_eV": 3.6, "ionisation_energy_hse06_eV": 6.84, "electron_affinity_hse06_eV": 3.14, "gap_at_face_eV": 1.64, "empty_surface_states_below_conduction_bottom_eV": 1.03, "tensile_surface_stress_averaged_over_directions_N_per_m": 0.4, "outer_atoms_move_out_from_slab_middle_A": {"Ge": -0.19, "N": {"least": 0.09, "greatest": 0.31}}}, "structure": {"cell": {"a": 8.043, "c": 3.08}, "sites": [["Ge", "6h", 0.1713, 0.4063, 0.25], ["N", "2c", "1/3", "2/3", 0.25], ["N", "6h", 0.3306, 0.3028, 0.25]], "relaxed_in": "r²SCAN", "starting_structure": "a calculated one from the Materials Project", "slab": {"atoms": 84, "thickness_A": 18.5, "surface_cell": {"a": 8.04, "b": 8.04, "gamma": 120.0}}}, "ground_state": {"method": "r²SCAN", "program": "dft", "energy_above_hull_meV_per_atom": 0, "magnetic_order": "none"}, "run_times": {"this_property": ["The learned potential PET-OMat, first guess at the structure, which DFT may not use (14 atoms): 10 s on 4 vCPUs (AMD EPYC).", "The learned potential PET-OMat, screening and relaxations of candidate slabs, 3 runs (at most 128 atoms): from 59 s (1 face) to 10 min (12 faces) on 16 vCPUs, summing to 13 min.", "r²SCAN single point, 11 runs: from 15 s (42 atoms, 12 k-points, cell with vacuum) to 7.9 min (84 atoms, 63 k-points, cell with vacuum) on 16 vCPUs, summing to 19 min.", "r²SCAN single point, 5 runs: from 5 s (14 atoms, 72 k-points) to 28 s (28 atoms, 100 k-points) on 4 vCPUs (AMD EPYC), summing to 81 s.", "r²SCAN relaxation in a fixed cell, 6 runs (cell with vacuum): from 28 s (56 atoms, 4 k-points, 4 steps) to 8.3 min (56 atoms, 6 k-points, 12 steps) on 16 vCPUs, summing to 19 min.", "r²SCAN single point with band energies, 3 runs (cell with vacuum): from 41 s (84 atoms, 9 k-points, bands at 8 k-points) to 5.5 min (84 atoms, 20 k-points, bands at 16 k-points) on 16 vCPUs (AMD EPYC), summing to 7.8 min.", "r²SCAN single point with band energies, 2 runs (14 atoms, bands at 1 k-point): 4 s (63 k-points) and 6 s (72 k-points) on 4 vCPUs (AMD EPYC).", "HSE06 single point, 4 runs: from 25 s (14 atoms, 72 k-points) to 14 min (42 atoms, 12 k-points, cell with vacuum) on 16 vCPUs, summing to 30 min.", "Together these used 24 vCPU-hours.", "These runs were for 3 cuts of its faces together."]}}